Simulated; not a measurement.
{"material": "amorphous Sb₂₆Ge₈S₆₆", "family": "infrared chalcogenide glasses", "design": {"base": "S", "second": "Ge", "second_percent": 8, "third": "Sb", "third_percent": 26, "fourth": null, "fourth_percent": 0}, "nominal_atomic_percent": {"Ge": 8.0, "S": 66.0, "Sb": 26.0}, "method": "One cell of this glass, which learned potentials quenched from the melt and DFT then relaxed. One cell's values scatter about the glass's. The melts were cooled under a load, which was chosen to bring six trial glasses near their measured densities. So fast a quench leaves more disorder than a real glass has, and the composition may really crystallise or unmix. VASP then calculated the cells in r²SCAN+rVV10 at one k-point, without spin. A cell counts as relaxed if no force is over 0.15 eV/Å. A learned potential proposes how the ions follow a strain or a field, and directions in which it slides are pinned. That can leave one cell's modulus a fifth too high. The moduli are Voigt's averages, an upper bound. Neighbours are counted within 0.4 Å of the sum of their covalent radii but not across four-membered rings, and their means are over the atoms. The mean bond length averages each kind of bond's median. The formation energy is from the elements' crystals and molecules, whose runs had their own cutoff and k-meshes, with no correction. The electrons' responses are plain r²SCAN's. The spectrum is of independent electrons on a finer mesh, with the empty bands raised by HSE06's shift. Tauc's line is fitted where α is 100,000 to 400,000 per cm. The index is at 1550 nm, from that spectrum alone. The index leaves out the defects' absorption, below the Tauc gap or under 0.25 eV in r²SCAN. A nearly gapless cell's index can be a fifth from the others'.", "check_against_measurements": {"summary": "Against measurements on chalcogenide films and glasses, this method's mean error, and its root-mean-square error in a change, were: density 3% low and 4% (32 cases, and 1 with no value); Young's modulus 14% low and 20% (32 cases); index 7% high and 11% (18 cases); dielectric constant κ 4% high and 24% (8 cases, and 2 with no value); Tauc gap 22% low and 29% (27 cases). Over amorphous materials of all sorts, they were 1% high and 2% for 50 bond lengths, and 1% high and 13% for 53 coordination numbers. Between like materials the Tauc gap did no better than predicting no change. There were too few cases to judge dielectric constant κ. No formation energy or thermal conductivity was compared.", "properties": {"density": {"bar": "met", "least_change_taken_as_resolved": "10%"}, "Young's modulus": {"bar": "missed, with an error in a change of 20%, against a bar of 13% and 44% for predicting no change", "least_change_taken_as_resolved": "22%"}, "refractive index": {"bar": "missed, with an error in a change of 11%, against a bar of 3.5% and 22% for predicting no change", "least_change_taken_as_resolved": "13%"}, "mean bond length": {"bar": "missed, with an error in a change of 2.7% among films, against a bar of 2% and 22% for predicting no change", "least_change_taken_as_resolved": "4%"}, "mean coordination number": {"bar": "missed, with an error in a change of 13% (15% among films), against a bar of 10% and 69% for predicting no change", "least_change_taken_as_resolved": "17%"}}, "failed": {"Tauc gap, between like materials": "an error in a change of 29%, against a bar of 9% and 24% for predicting no change"}}, "atoms_in_the_cell": {"Ge": 8, "S": 66, "Sb": 26}, "density_g_per_cm3": 3.625, "youngs_modulus_gpa": 22.308, "mean_coordination": 2.56, "mean_bond_length_angstrom": 2.409, "formation_energy_ev_per_atom": -0.174, "static_dielectric_constant": 14.403, "refractive_index": 2.588, "tauc_gap_ev": 1.897, "bulk_modulus_gpa": 16.084, "shear_modulus_gpa": 8.791, "electronic_dielectric_constant": 7.164, "hse06_gap_between_levels_at_gamma_ev": 1.122, "failures": [], "structure_from_the_learned_potential": {"cubic_cell_side_angstrom": 13.82, "positions_angstrom": {"Ge": [[12.802, 11.051, 1.677], [13.272, 8.628, 3.186], [13.085, 3.92, 8.302], [3.291, 12.274, 9.112], [6.854, 9.736, 3.438], [5.288, 6.791, 10.015], [9.368, 9.289, 10.331], [6.34, 1.717, 3.888]], "S": [[10.911, 4.164, 8.863], [2.789, 10.275, 10.07], [2.733, 11.547, 4.751], [9.376, 12.565, 4.534], [12.884, 11.71, 5.869], [10.523, 13.463, 11.412], [8.597, 10.048, 12.254], [8.255, 5.612, 6.527], [1.659, 13.104, 7.828], [6.049, 2.304, 12.168], [10.487, 2.46, 0.173], [4.973, 10.694, 13.294], [4.838, 3.317, 3.54], [12.717, 3.607, 4.215], [0.432, 9.322, 8.051], [2.047, 5.205, 3.595], [11.002, 8.522, 6.42], [2.25, 2.714, 12.241], [4.742, 9.015, 3.193], [8.298, 8.06, 3.755], [8.843, 10.56, 8.621], [11.596, 9.068, 10.576], [8.829, 7.262, 9.542], [13.363, 1.802, 7.667], [7.788, 0.463, 9.719], [8.384, 4.671, 2.969], [1.885, 1.025, 4.582], [11.156, 3.542, 5.486], [5.429, 13.528, 4.198], [10.298, 0.267, 7.463], [11.506, 9.948, 3.128], [4.172, 13.656, 10.688], [0.626, 1.822, 1.46], [0.656, 8.265, 5.025], [12.0, 11.118, 13.459], [1.485, 12.326, 13.57], [5.842, 8.154, 11.659], [0.632, 5.052, 13.819], [7.787, 10.846, 1.833], [10.282, 7.928, 0.089], [7.921, 2.114, 5.374], [3.95, 0.809, 0.529], [13.234, 12.989, 2.623], [6.665, 5.092, 9.747], [0.786, 5.08, 7.05], [3.154, 6.218, 9.843], [7.208, 2.184, 8.811], [5.451, 8.121, 8.203], [0.5, 0.198, 10.855], [11.084, 2.474, 10.058], [0.526, 4.295, 10.1], [10.044, 13.097, 1.337], [6.608, 10.647, 5.469], [7.257, 1.354, 1.851], [4.703, 5.098, 6.591], [11.886, 6.731, 6.754], [0.736, 9.63, 1.673], [4.423, 5.206, 12.789], [4.902, 12.095, 7.627], [0.784, 10.053, 9.989], [6.67, 7.011, 1.016], [11.558, 5.445, 11.976], [4.357, 1.747, 6.995], [7.276, 13.13, 12.999], [8.335, 5.053, 12.431], [12.576, 6.594, 2.712]], "Sb": [[4.286, 9.839, 5.542], [6.457, 4.188, 13.774], [1.537, 1.523, 9.06], [9.122, 1.644, 11.544], [9.725, 1.481, 2.301], [11.444, 13.637, 5.338], [8.131, 13.636, 6.383], [9.903, 5.657, 4.812], [1.88, 13.582, 2.083], [6.594, 11.287, 11.519], [12.295, 7.835, 12.622], [12.079, 10.548, 7.837], [2.476, 0.292, 12.433], [6.581, 6.298, 3.447], [3.555, 13.611, 5.848], [2.36, 3.451, 0.845], [11.793, 13.638, 13.522], [13.328, 3.493, 12.259], [4.56, 7.519, 13.674], [5.215, 3.158, 10.031], [5.909, 12.372, 1.055], [3.118, 3.45, 5.418], [3.348, 6.892, 7.465], [0.012, 5.849, 4.726], [8.343, 8.185, 7.335], [10.137, 5.373, 0.265]]}}, "structure_relaxed_by_dft": {"cubic_cell_side_angstrom": 13.9, "positions_angstrom": {"Ge": [[12.618, 11.229, 1.863], [13.489, 8.763, 3.311], [13.023, 3.985, 8.55], [3.218, 12.434, 9.246], [6.745, 9.641, 3.659], [5.567, 6.453, 9.979], [9.318, 9.456, 10.493], [6.446, 1.687, 4.145]], "S": [[10.85, 4.544, 9.11], [2.755, 10.392, 10.106], [2.792, 11.765, 4.789], [9.849, 12.95, 3.997], [13.272, 11.802, 5.7], [10.517, 13.245, 11.073], [8.454, 10.139, 12.403], [8.264, 5.649, 6.411], [1.605, 13.299, 7.955], [7.395, 2.004, 11.919], [11.012, 2.577, 12.052], [4.764, 9.893, 13.6], [5.06, 3.406, 3.728], [12.779, 3.709, 4.337], [0.391, 9.388, 8.137], [1.993, 4.946, 3.775], [11.102, 8.645, 6.492], [2.39, 2.777, 12.362], [4.637, 8.901, 3.452], [8.355, 8.122, 3.824], [8.725, 10.681, 8.714], [11.532, 9.471, 10.707], [8.845, 7.42, 9.618], [13.113, 1.805, 8.124], [7.782, 0.044, 9.145], [8.504, 4.624, 3.159], [1.926, 1.321, 4.765], [11.253, 3.522, 5.659], [5.379, 13.683, 4.46], [10.584, 13.617, 7.28], [11.597, 9.951, 3.394], [4.114, 13.741, 10.852], [0.586, 2.062, 1.473], [0.869, 8.327, 5.097], [11.598, 11.189, 13.802], [1.36, 12.501, 13.777], [6.129, 7.71, 11.712], [1.279, 5.406, 13.88], [7.481, 10.947, 2.057], [10.517, 8.12, 0.398], [8.182, 1.991, 5.507], [3.826, 0.769, 0.733], [12.861, 13.337, 2.446], [6.911, 4.769, 9.469], [0.741, 4.964, 7.203], [3.425, 5.812, 10.082], [6.568, 1.508, 8.434], [5.455, 7.93, 8.271], [0.469, 0.218, 11.014], [9.796, 2.949, 8.549], [0.575, 4.304, 10.239], [9.583, 0.012, 0.359], [6.518, 10.607, 5.675], [7.242, 1.168, 2.121], [4.432, 5.3, 6.519], [12.026, 6.888, 6.854], [0.654, 10.035, 1.81], [5.092, 4.537, 12.875], [4.857, 12.311, 7.767], [0.744, 10.142, 10.055], [6.441, 6.726, 1.247], [12.163, 6.006, 12.06], [4.122, 2.091, 7.21], [6.395, 12.836, 13.269], [8.722, 5.504, 12.53], [12.974, 6.687, 2.731]], "Sb": [[4.133, 9.924, 5.715], [7.196, 4.529, 0.283], [1.389, 1.684, 9.286], [9.4, 1.446, 10.58], [9.663, 1.154, 2.478], [11.964, 13.803, 5.183], [8.435, 13.476, 6.181], [10.135, 5.606, 4.828], [1.704, 13.82, 2.044], [6.167, 10.864, 11.8], [12.397, 8.934, 12.995], [12.284, 10.772, 7.686], [2.433, 0.358, 12.574], [6.891, 6.141, 4.275], [3.51, 13.78, 6.095], [2.59, 3.43, 0.884], [11.702, 0.346, 13.005], [13.608, 4.036, 12.591], [4.608, 6.946, 13.509], [5.66, 2.863, 10.394], [5.284, 11.775, 1.258], [3.192, 3.453, 5.36], [3.151, 6.882, 7.864], [13.882, 5.934, 4.928], [8.39, 8.496, 7.475], [10.677, 5.689, 0.074]]}}, "run_times": ["melt and quench on a learned NEP in LAMMPS, and an anneal on PET-MAD-S 1.6, 6 runs (100 atoms): 1,486 to 1,521 s each on 4 vCPUs (AMD EPYC).", "r²SCAN+rVV10 relaxation in VASP, 6 runs (100 atoms): 598 to 2,750 s each on 16 vCPUs (AMD EPYC, Intel Xeon).", "r²SCAN response to a field in VASP, 2 runs (100 atoms): 1,577 to 2,558 s each on 16 vCPUs (AMD EPYC, Intel Xeon).", "r²SCAN+rVV10 force constants in VASP, 2 runs (100 atoms): 568 to 641 s each on 16 vCPUs (AMD EPYC, Intel Xeon).", "r²SCAN+rVV10 elastic constants in VASP, 5 runs (100 atoms): 799 to 2,207 s each on 16 vCPUs (AMD EPYC, Intel Xeon).", "HSE06 levels in VASP, 4 runs (100 atoms): 173 to 233 s each on 16 vCPUs (AMD EPYC).", "r²SCAN optical spectrum in VASP, 4 runs (100 atoms): 644 to 747 s each on 16 vCPUs (AMD EPYC).", "r²SCAN response to a field in VASP, with no result, 2 runs: 73 to 78 s each on 16 vCPUs (AMD EPYC, Intel Xeon).", "r²SCAN+rVV10 elastic constants in VASP, with no result: 221 s on 16 vCPUs (Intel Xeon)."]}